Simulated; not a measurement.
{"formula": "MnRuSi2", "space_group": "Pmma", "property": "optical response and colour of a metal", "method": {"name": "r²SCAN", "program": "dft", "known_error": "In our tests on 21 metals, its reflectance near 633 nm missed the measured one by 4 percentage points in the median, but by 19 to 28 in copper, TiN and AuAl₂, and in an earlier test by 38 in VN."}, "notes": ["The spectrum is that of independent particles, without local fields or spin–orbit coupling. The free electrons' damping isn't calculated, but taken as 0.1 eV. The transitions between bands are smeared by 0.1 eV, and their lifetimes, which would smooth peaks and dips, are left out.", "A reflectance is a flat surface's at normal incidence, and the colour is that of its mirror reflection in daylight. They and ε are means over polarisations. The film is free-standing and has that mean ε, and the sunlight is AM1.5G. The sphere is far smaller than the wavelength, and a value for a range is a mean over photon energy.", "These are the figures of the magnetic order that is given, and can change much with that order. The plasma energy and colour can be far off if the moments are false.", "The lowest plasmon is taken as the first energy at which ε₁ rises through zero with an ε₂ under 2, or under 5 if that zero is sharp. The strongest peak of energy loss can lie far higher. Over 8 eV ε₁ often grazes zero, so the plasmon can be many eV wide, and another zero could have counted. Its energy hasn't been tested against measurement.", "The remaining notes are on the crystal's structure and ground state.", "r²SCAN can give a metal moments that are too large, or that the real one lacks, and can choose the wrong order."], "structure": {"cell": {"a": 4.034, "b": 2.856, "c": 8.022}, "sites": [["Mn", "2e", 0.25, 0, 0.1207], ["Ru", "2e", 0.25, 0, 0.6281], ["Si", "2f", 0.25, 0.5, 0.3624], ["Si", "2f", 0.25, 0.5, 0.8854]], "relaxed_in": "r²SCAN", "starting_structure": "a calculated one from the Alexandria database"}, "values": {"unscreened_plasma_energy_of_free_electrons_eV": 5.26, "least_unscreened_plasma_energy_over_polarisations_eV": 4.19, "polarisation_of_plasmon_and_onset": "along b", "lowest_plasmon_eV": 23.85, "interband_onset_eV": null, "reflectance_percent": {"450 nm": 46, "550 nm": 43, "633 nm": 43, "650 nm": 42}, "permittivity_at_633_nm": {"ε1": 6.5, "ε2": 14}, "interband_ε2": {"0.5 eV": 32, "0.75 eV": 27, "1 eV": 21, "1.25 eV": 12, "1.5 eV": 10, "2 eV": 14, "3 eV": 16, "5 eV": 6.2}, "colour_CIELAB": {"L*": 72, "a*": 1, "b*": -2, "C*": 2}, "sunlight_absorbed_by_an_opaque_piece_percent": 46, "daylight_through_a_10_nm_film_percent": 29, "width_of_hyperbolic_range_eV": 0.0, "absorption_of_a_small_sphere_in_water_um2_per_um3": {"400 to 700 nm": 12, "700 to 1350 nm": 8.7}, "mean_interband_ε2_from_800_to_2500_nm": 20}, "ground_state": {"method": "r²SCAN", "program": "dft", "energy_above_hull_meV_per_atom": 141, "magnetic_order": "ferromagnetic"}, "notes_on_the_results": {"notes": ["The free electrons' plasma energy is 5.26 eV (5.5 along a, 5.9 along b and 4.2 along c). The plasmon is given for light polarised along b, where the crystal conducts best. That polarisation's ε₁ first rises through zero at 1.53 eV, but with an ε₂ of 8.1 that is too damped to count as a plasmon. The lowest zero that is sharp, or has little loss, is the plasmon at 23.85 eV.", "Up to 8 eV, the mean ε₂ of the transitions between bands has a local peak of 17 at 2.8 eV. For light polarised along b, the ε₂ of the transitions between bands is already over 1 at 0.3 eV, the lowest energy that is looked at, so no onset is given. A clear window, in which it stays under 1 just above the plasmon, is looked for only where the plasmon lies under 5 eV.", "At 633 nm, depending on the polarisation, it reflects 44% along a, 39% along b and 46% along c, a contrast of 7 points.", "Between 0.5 and 5 eV, a small sphere of it in water absorbs with its most prominent peak at 4.47 eV, where its cross-section for each volume is 43 μm² per μm³ and ε is 1.1 + 7.2i for the polarisation that absorbs most. The sphere's plasmon needs ε₁ near −3.5 and a small ε₂.", "From 3.22 eV to 3.72 eV, ε₁ is negative for one polarisation and positive for another, and that is the widest of several such stretches. But to count as hyperbolic it has to be larger in size than ε₂ in both, and no such range is 0.05 eV wide. Within that stretch it comes nearest at 3.44 eV, where ε is 1.8 + 15i along a, 1.9 + 14i along b and −1.0 + 13i along c."]}, "run_times": {"this_property": ["r²SCAN single point with independent-particle optics (8 atoms, 1,152 k-points, 576-point k-mesh for the optics, 91 bands, k·p interpolation between the k-points, spin-polarised): 69 s on 16 vCPUs (Intel Xeon)."]}}